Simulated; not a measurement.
{"formula": "Ti3FeC", "space_group": "Cmcm", "property": "magnetic moments under pressure", "method": {"name": "r²SCAN, from cells of slightly less and more volume with the shape and atoms relaxed, at 0 K", "program": "dft", "known_error": "In our tests of r²SCAN on three strongly magnetic metals, the net moment's fall with pressure was within 12% of the measured one in two of them, but three times too small in YFe₂, and in 29 crystals whose d ln m/d ln V was 1 or more, another meta-GGA found no magnetic order in half, and typically differed by a factor of two in the rest."}, "notes": ["The remaining notes are on the crystal's structure and ground state.", "r²SCAN puts the magnetic metals Cr, Fe and Co too low in energy beside many of their compounds, so one that has been made can seem unstable, most of all where that element is among its competing phases.", "A non-collinear magnetic order, of which none was calculated, may be lower.", "r²SCAN can give a metal moments that are too large, or that the real one lacks, and can choose the wrong order."], "caution": "The crystal's structure or ground state is in some doubt; see the notes after the results.", "structure": {"cell": {"a": 3.039, "b": 10.86, "c": 8.146}, "sites": [["Ti", "4c", 0, 0.0518, 0.25], ["Ti", "8f", 0, 0.3697, 0.0476], ["Fe", "4c", 0, 0.7415, 0.25], ["C", "4a", 0, 0, 0]], "relaxed_in": "r²SCAN", "starting_structure": "a guess, made by putting other elements into a known structure and scaling its cell"}, "values": {"log_moment_slope_with_log_volume": 2.79, "hydrostatic_bulk_modulus_GPa": 128}, "ground_state": {"method": "r²SCAN", "program": "dft", "energy_above_hull_meV_per_atom": 142, "magnetic_order": "antiferromagnetic"}, "notes_on_the_results": {"notes": ["With 2% less and more volume (steps of 0.02 in ln V), and the shape and atoms relaxed, in the same magnetic order, the pressure changes by +2.62 and −2.50 GPa, which is a bulk modulus of 128 GPa. Each 1% of volume changes a by 0.22%, b by 0.48% and c by 0.30%.", "The integral of the spin density's size, which is 0.67 μB per atom, changes by −6.18% when squeezed and by +4.98% when stretched, so d ln m/d ln V is 2.79.", "The remaining notes are on the crystal's structure and ground state.", "In its magnetic order, a distortion strains the crystal by up to 0.5% and shifts atoms by up to 0.03 Å, which is averaged out in the structure that is given."]}, "run_times": {"this_property": ["r²SCAN relaxation in a fixed cell, 9 runs (20 atoms, 320 k-points, spin-polarised): from 51 s (1 step) to 2.8 min (4 steps) on 16 vCPUs (Intel Xeon), summing to 16 min."]}}